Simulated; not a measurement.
{"formula": "Sc2NiIn2Sn4", "space_group": "Cmmm", "property": "Bader charges", "method": {"name": "r²SCAN, with Bader's analysis of the density", "program": "our DFT code", "known_error": "In our tests on over 100 crystals, our DFT code's and VASP's mean charges of an element differed by 0.01 e in the median, and by about 0.3 e at most, in perchlorates, where our DFT code's match a calculation with all the electrons."}, "notes": ["Sites are numbered by element in the order of the structure's list, and are given only where an element's atoms differ by 0.05 e or more.", "A Bader charge is not an oxidation state: in a salt it's usually smaller, and in an alloy it also counts how the atoms share the space.", "Our own script averages the atoms' charges, and gives any maximum of the density on a bond between two like atoms of a non-metal or metalloid to those atoms.", "Electrons between the atoms, as in an electride, count as an atom's unless the density has a maximum there.", "The values leave out spin–orbit coupling."], "values": {"mean_charges_e": {"Sc": 1.43, "Ni": -0.54, "In": 0.06, "Sn": -0.61}, "charges_of_unlike_sites_e": {"Sn1": -0.21, "Sn2": -1.02}, "mean_basin_volumes_Å3": {"Sc": 13.1, "Ni": 15.2, "In": 22.6, "Sn": 28.3}}, "structure": {"cell": {"a": 4.244, "b": 22.011, "c": 4.274}, "sites": [["Sc", "4i", 0, 0.1831, 0], ["Ni", "2c", 0.5, 0, 0.5], ["In", "4j", 0, 0.073, 0.5], ["Sn", "4i", 0, 0.4283, 0], ["Sn", "4j", 0, 0.2974, 0.5]], "relaxed_in": "r²SCAN", "starting_structure": "a calculated one, made by putting other elements into a structure from the Materials Project or the Crystallography Open Database and relaxing it with the learned potential PET-OMat"}, "ground_state": {"method": "r²SCAN", "program": "our DFT code", "energy_above_hull_meV_per_atom": 12, "magnetic_order": "none"}, "run_times": {"this_property": ["Our DFT code, r²SCAN single point with Bader charges (9 atoms, 480 k-points): 36 s on 4 vCPUs (AMD EPYC)."]}}